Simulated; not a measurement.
{"formula": "CuUSn2S5", "space_group": "Cmc2_1", "property": "magnetic ground state among collinear orders", "method": {"name": "r²SCAN+rVV10", "program": "dft", "known_error": "On compounds of Ce, Yb and the actinides in our tests, it told rightly whether a magnet has a net moment or is an antiferromagnet in 29 of 41, and gave moments to 30 of 43 that have no magnetic order. Its competing phases and elements may have used any of our builds. Put on one zero, their energies agreed within 0.13 meV per atom in nine of ten, but about one magnetic run in fifty ended in another state."}, "notes": ["The moments are spins alone, and a site's is that within a sphere whose radius is about 0.4 of its atom's shortest bond.", "A label such as S2 counts that element's sites, in the structure's order.", "The values with spin–orbit coupling rest on a further run, with no atom moved and the spins started along c. All the others leave it out. A small change in an actinide's spin doesn't show that the coupling matters little.", "A partly filled 5f shell has several states in r²SCAN, and a calculation can end in one that is up to 0.1 eV per atom above the lowest, with another gap and another ranking of the magnetic orders.", "The moments on uranium are the spins alone, without the orbital moment, which opposes the spin and is usually as large or larger. The real moments on uranium, and their order, may be quite different, or they may vanish.", "r²SCAN puts the filled 5f levels of uranium too high and the empty ones too low, so the real gap may be much wider than r²SCAN's."], "caution": "Some of these results are doubtful; see the notes after them.", "structure": {"cell": {"a": 3.956, "b": 17.716, "c": 12.004}, "sites": [["Cu", "4a", 0, 0.071, 0], ["U", "4a", 0, 0.295, 0.4261], ["Sn", "4a", 0, 0.3784, 0.797], ["Sn", "4a", 0, 0.4138, 0.169], ["S", "4a", 0, 0.0088, 0.1667], ["S", "4a", 0, 0.1456, 0.4429], ["S", "4a", 0, 0.1934, 0.0671], ["S", "4a", 0, 0.2241, 0.781], ["S", "4a", 0, 0.4417, 0.4005]], "relaxed_in": "r²SCAN+rVV10", "starting_structure": "a calculated one from the Alexandria database"}, "values": {"magnetic_order": "antiferromagnetic", "kind_of_order_is_decided_in_this_method": true, "net_moment_μB_per_formula_unit": 0.0, "site_moments_μB": {"U": [1.26, -1.26], "S2": [0.05, -0.05], "S5": [0.05, -0.05]}, "with_spin_orbit": {"sizes_of_spin_moments_μB": {"U": 1.12}}, "without_it_on_the_same_k_points": {"sizes_of_spin_moments_μB": {"U": 1.26}}, "list_of_orders": [{"order": "the ground state's order (spins opposed in all of the U–U pairs at 3.96 Å, half at 6.51 Å and half at 9.09 Å)", "energy_meV_per_magnetic_atom": -5.4}, {"order": "parallel spins", "energy_meV_per_magnetic_atom": 0}, {"order": "spins opposed in none of the U–U pairs at 3.96 Å, half at 6.51 Å and none at 9.09 Å", "energy_meV_per_magnetic_atom": 0.4}, {"order": "spins opposed in none of the U–U pairs at 3.96 Å, none at 6.51 Å and all at 9.09 Å", "energy_meV_per_magnetic_atom": 0.7}]}, "ground_state": {"method": "r²SCAN+rVV10", "program": "dft", "energy_above_hull_meV_per_atom": 64}, "notes_on_the_results": {"notes": ["By their coarse meshes of k-points, the list's energies can be several meV off.", "The crystal's relaxation moved far from the starting structure.", "Spins are opposed in all of the U–U pairs at 3.96 Å. The spins form (110) layers 1.6 to 2.3 Å apart, two up and two down.", "This is the lowest state found from eight collinear starts. The list's distances and energies, per U, are from rougher runs with fewer k-points, on the structure relaxed from parallel spins. With the two compared states relaxed and with the full k-points, this state lies 5.5 meV per U below parallel spins. The list leaves out further states, from +0.8 up."]}}